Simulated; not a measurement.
{"formula": "YSc2HfRh4", "space_group": "R-3m", "property": "relaxed structure and formation energy", "method": {"name": "r²SCAN", "program": "dft", "known_error": "On alloys and other crystals with few anions or none in our tests, it missed measured formation enthalpies by 0.05 eV per atom and volumes by 1.5% on average. Its competing phases and elements may have used any of our builds. Put on one zero, their energies agreed within 0.13 meV per atom in nine of ten, but about one magnetic run in fifty ended in another state."}, "notes": ["A learned potential took the relaxation's first steps, and DFT finished it. No distortion of lower symmetry was looked for, except any that an order of spins or orbitals brings, so the crystal may be unstable against one.", "The values with spin–orbit coupling rest on a further run, with no atom moved. All the others leave it out.", "The hull is built from a list of measured and predicted phases of these elements, in the same method. Most of those were relaxed by a learned potential and then loosely by DFT, which in a few left the potential's cell as it was.", "In our tests the cohesive energies of 22 transition metals missed by 0.4 eV per atom on average, and a compound carries its elements' errors in proportion.", "The states at the Fermi level are averaged over about 0.1 eV.", "A label such as Rh1 counts that element's sites, in the structure's order.", "Our list of phases has no other structure of this formula, so none was compared."], "structure": {"cell": {"a": 4.621, "c": 22.885}, "sites": [["Y", "3a", 0, 0, 0], ["Sc", "6c", 0, 0, 0.2486], ["Hf", "3b", 0, 0, 0.5], ["Rh", "6c", 0, 0, 0.1294], ["Rh", "6c", 0, 0, 0.3811]], "relaxed_in": "r²SCAN", "before_relaxation": {"source": "a calculated one from the Alexandria database", "space_group": "R-3m", "cell": {"a": 4.649, "c": 22.993}, "sites": [["Y", "3a", 0, 0, 0], ["Sc", "6c", 0, 0, 0.2486], ["Hf", "3b", 0, 0, 0.5], ["Rh", "6c", 0, 0, 0.1296], ["Rh", "6c", 0, 0, 0.3812]]}}, "values": {"formation_energy_eV_per_atom": -0.973, "energy_above_hull_meV_per_atom": 19, "cohesive_energy_eV_per_atom": 6.01, "band_gap_eV": 0.0, "states_at_fermi_level_per_eV_per_atom": 0.61, "unenhanced_sommerfeld_coefficient_mJ_per_K2_per_mol_of_atoms": 1.44, "density_g_per_cm3": 9.05, "volume_Å3_per_atom": 17.63, "magnetic_order": "none", "formation_energy_with_spin_orbit_eV_per_atom": -0.973, "band_gap_with_spin_orbit_eV": 0.0, "states_at_fermi_level_with_spin_orbit_per_eV_per_atom": 0.61, "dimensions_of_bonding": 3, "is_polar": false, "nearest_neighbours_Å": {"Hf–Rh": 2.72, "Sc–Rh": 2.73, "Y–Rh": 2.88}, "neighbours": {"Y": "8 Rh (6 at 2.88 and 2 at 2.96 Å) and 6 Sc at 3.30 Å", "Sc": "8 Rh at 2.73 to 3.03 Å, 3 Hf at 3.26 Å and 3 Y at 3.30 Å", "Hf": "8 Rh (2 at 2.72 and 6 at 2.80 Å) and 6 Sc at 3.26 Å", "Rh1": "4 Sc (1 at 2.73 and 3 at 2.86 Å), 3 Hf at 2.80 Å, 1 Y at 2.96 Å and 6 Rh (3 at 3.17 and 3 at 3.26 Å)", "Rh2": "1 Hf at 2.72 Å, 4 Sc (3 at 2.80 and 1 at 3.03 Å), 3 Y at 2.88 Å and 3 Rh at 3.26 Å"}, "lowest_mixture_of_other_formulas": [{"formula": "Sc5HfRh6", "space_group": "Cmmm", "share_of_atoms": 0.6, "formation_energy_eV_per_atom": -1.053, "structure_is_from": "Alexandria"}, {"formula": "YRh", "space_group": "Pm-3m", "share_of_atoms": 0.25, "formation_energy_eV_per_atom": -0.874, "structure_is_from": "the Materials Project"}, {"formula": "HfRh", "space_group": "Cmcm", "share_of_atoms": 0.15, "formation_energy_eV_per_atom": -0.946, "structure_is_by_analogy": true}], "energy_above_that_mixture_meV_per_atom": 19}, "notes_on_the_results": {"notes": ["The formation energy is relative to hcp Y (ferromagnetic in r²SCAN, unlike the real metal; the moments lower that metal by about 40 meV per Y atom), hcp Sc (ferromagnetic in r²SCAN, unlike the real metal; the moments lower that metal by about 40 meV per Sc atom), hcp Hf and fcc Rh.", "No lower state came from starting with parallel or opposed spins."]}, "run_times": {"relaxation_and_ground_state": ["The learned potential PET-MAD, first guess at the structure, which DFT may not use (8 atoms): 12 s on 4 vCPUs (AMD EPYC).", "r²SCAN single point, 11 runs: from 9 s (8 atoms, 256 k-points, light settings) to 29 s (16 atoms, 128 k-points, spin-polarised, light settings) on 4 vCPUs (AMD EPYC), summing to 3.2 min.", "r²SCAN relaxation (8 atoms, 256 k-points, 5 steps): 18 s on 4 vCPUs (AMD EPYC).", "r²SCAN single point with band energies (8 atoms, 392 k-points, bands at 154 k-points): 13 s on 16 vCPUs (AMD EPYC).", "r²SCAN single point with density of states (8 atoms, 196 k-points, 1,568-point k-mesh for the density of states): 25 s on 4 vCPUs (AMD EPYC).", "r²SCAN+SOC single point with density of states (8 atoms, 196 k-points, 1,568-point k-mesh for the density of states): 26 s on 16 vCPUs (AMD EPYC).", "Together these used 27 vCPU-minutes."]}}